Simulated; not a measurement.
{"material": "Fm-3m YH₂(110) on Cmcm TiSi₂(010)", "family": "joints between two conductors", "design": {"substrate": "TiSi2 Cmcm", "film": "YH2", "fit": 1}, "method": "One abrupt interface between two stoichiometric slabs in vacuum, at 0 K, with the film strained to the substrate. Indices are on the axes of each space group's standard setting. Each crystal was relaxed beforehand in r²SCAN+rVV10 in VASP. The learned potential PET-MAD ranked its faces and endings, and with D3 chose the arrangement, and but for magnetic metals and some other magnets set the film's thinning and inner displacements and each slab's far face, which DFT holds as they are. r²SCAN+rVV10 in our DFT code (PAW, 480 eV, dipole correction) relaxed up to 6 Å on each side of the interface, and the same atoms of each slab alone, for up to three pairs of endings. The values are those of the pair with the highest work of separation less the cost of its two cuts, which is the potential's less what the bare slabs gain in DFT.", "check_against_measurements": {"summary": "The works were compared with published values for 30 pairs. The 6 pairs of solid elements, whose values rest on estimated surface energies, were 0.27 J/m² off (root mean square), but the 24 of a metal on a carbide, nitride or boride, mostly measured as liquid drops and then raised by 28% (the median by which the solid metals' calculated surface energies exceed their liquids' measured surface tensions), were 1.3 J/m² too high on average, and their differences hardly beat predicting none (1.15 against 1.26 J/m²). The work functions of 41 faces, nearly all of elements, were 0.31 eV off, and 0.11 eV too low on average. Works between other compounds, and the distance, are unchecked. About a fifth of the library was added after this comparison: most of its magnets, ordered alloys and semimetals, every crystal of over 24 atoms, and those with Pr, Nd or a noble gas.", "properties": {"work of separation": {"bar": "missed, with an error in a change of 1.18 J/m², against a bar of 0.45 and 1.44 for predicting no change", "least_change_taken_as_resolved": "1.45 J/m²"}, "contact potential": {"bar": "missed, with an error in a change of 0.41 eV, against a bar of 0.30 and 0.82 for predicting no change", "least_change_taken_as_resolved": "0.45 eV"}}}, "warnings": ["Nothing tests how far the two crystals would react in time, or whether this interface could be grown. Other faces, endings or oxygen contents can give very different values."], "substrate": {"formula": "TiSi2", "space_group": "Cmcm", "lattice_lengths_A": [3.522, 13.501, 3.563], "face": "(010)", "cells_in_the_ending": 1, "outer_planes_before_relaxing": "Ti, Si at 0.6 Å, Si at 2.2 Å, Ti at 2.8 Å", "on_the_relaxed_bare_face": "each element's outermost atom lies at a depth of 0.0 Å for Ti and 0.1 Å for Si", "bare_work_function_eV": 3.71}, "film": {"formula": "YH2", "space_group": "Fm-3m", "lattice_lengths_A": [5.192, 5.192, 5.192], "face": "(110)", "cells_in_the_ending": 1, "outer_planes_before_relaxing": "YH₂, YH₂ at 1.8 Å", "on_the_relaxed_bare_face": "each element's outermost atom lies at a depth of 0.0 Å for H and 0.3 Å for Y", "note": "The lattice lengths are the unstrained crystal's, and the bare levels the strained film's.", "bare_work_function_eV": 1.74}, "fit": "2 cells of YH₂(110) on 3 of TiSi₂(010), with [1-10] along [001], in 37.7 Å² and 78 atoms; the film is strained by +1.8% and −2.9% in the plane and −0.2% along its normal", "values": {"work_of_separation_J_per_m2": 2.45, "shortest_distance_across_A": 1.98, "contact_potential_eV": -1.97}, "standard_errors": {}, "definitions": {"work_of_separation_J_per_m2": "The energy to part the interface into two relaxed slabs, with the film still strained.", "shortest_distance_across_A": "The shortest distance between an atom of the substrate and one of the film.", "contact_potential_eV": "The film's work function less the substrate's, on the bare faces that join."}, "search": ["the learned potential PET-MAD, with D3's dispersion, relaxed 30 placings of 3 pairs of endings, and has a work of separation of 2.81 J/m² for this one", "TiSi₂ ends, before relaxing and in one cell of its face, in Ti, Si at 0.6 Å, Si at 2.2 Å, Ti at 2.8 Å", "YH₂ ends, before relaxing and in one cell of its face, in YH₂, YH₂ at 1.8 Å"], "other_endings": ["in the same DFT with TiSi₂ ending in Si₂, Ti at 2.0 Å, Si at 2.6 Å, which ranks 0.21 J/m² behind: contact potential −3.55 eV and work of separation 2.18 J/m², with a bare work function of 5.29 eV for TiSi₂ and Y–Si nearest across (its joined cell's furthest atom, of H, moved 0.37 Å)", "in the same DFT with TiSi₂ ending in Si, Ti at 0.6 Å, Si₂ at 2.6 Å, which ranks 0.60 J/m² behind: contact potential −2.50 eV and work of separation 1.69 J/m², with a bare work function of 4.24 eV for TiSi₂ and H–Ti nearest across (its joined cell's furthest atom, of Y, moved 0.63 Å)"], "bonding": "shortest distance across 1.98 Å (H–Ti, the film's atom first); contacts within 1.17 times their covalent radii and 0.7 Å of both atoms' shortest: H–Ti 10.6 per nm² at 1.98–2.04 Å, Y–Si 5.3 per nm² at 2.80 Å", "structure": {"cell_A": [[0.0, 3.563, 0.0], [-10.567, 0.0, 0.0], [0.0, 0.0, 38.4]], "symbols": "Si Si Ti Si Si Ti Si Si Ti Si Si Ti Si Si Ti Si Si Ti Si Si Ti Si Si Ti Si Si Ti Si Si Ti Si Si Ti Si Si Ti Y H H Y H H Y H H Y H H Y H H Y H H Y H H Y H H Y H H Y H H Y H H Y H H Y H H Y H H", "substrate_atoms": 36, "positions_from_the_learned_potential_A": [[-7.05, 0.89, 6.91], [-5.29, 2.68, 6.93], [-5.29, 0.89, 8.94], [-7.05, 2.67, 9.43], [-3.52, 0.89, 11.05], [-5.28, 2.67, 11.66], [-5.29, 0.89, 13.61], [-7.05, 2.67, 13.64], [-7.05, 0.89, 15.62], [-5.31, 2.67, 16.23], [-5.33, 0.89, 17.79], [-3.48, 2.67, 18.15], [-3.53, 0.89, 6.91], [-1.76, 2.68, 6.93], [-1.76, 0.89, 8.94], [-3.53, 2.67, 9.43], [-0.0, 0.89, 11.05], [-1.76, 2.67, 11.66], [-1.76, 0.89, 13.62], [-3.52, 2.67, 13.65], [-3.55, 0.89, 15.59], [-1.76, 2.67, 16.2], [-1.76, 0.89, 17.89], [-0.04, 2.67, 18.15], [-0.0, 0.89, 6.91], [-8.81, 2.68, 6.93], [-8.81, 0.89, 8.94], [-0.0, 2.67, 9.43], [-7.05, 0.89, 11.05], [-8.81, 2.67, 11.66], [-8.8, 0.89, 13.61], [-10.57, 2.67, 13.65], [-10.55, 0.89, 15.59], [-8.78, 2.67, 16.22], [-8.77, 0.89, 17.79], [-7.05, 2.67, 18.62], [-9.69, 0.88, 31.15], [-8.42, 2.66, 31.48], [-5.68, 2.67, 31.49], [-7.05, 2.66, 29.55], [-5.73, 0.88, 29.5], [-8.36, 0.88, 29.5], [-9.69, 0.89, 27.66], [-8.34, 2.67, 27.68], [-5.76, 2.67, 27.68], [-7.05, 2.67, 25.85], [-5.72, 0.89, 25.85], [-8.38, 0.89, 25.85], [-9.73, 0.89, 24.02], [-8.39, 2.67, 24.07], [-5.72, 2.67, 24.07], [-7.05, 2.67, 22.27], [-5.78, 0.89, 22.3], [-8.32, 0.89, 22.3], [-9.49, 0.89, 20.47], [-8.15, 2.67, 20.31], [-5.95, 2.67, 20.32], [-4.4, 0.88, 31.15], [-3.13, 2.66, 31.48], [-0.39, 2.67, 31.49], [-1.77, 2.66, 29.55], [-0.45, 0.88, 29.5], [-3.08, 0.88, 29.5], [-4.41, 0.89, 27.66], [-3.05, 2.67, 27.68], [-0.48, 2.67, 27.68], [-1.77, 2.67, 25.85], [-0.43, 0.89, 25.85], [-3.1, 0.89, 25.85], [-4.37, 0.88, 24.02], [-3.02, 2.67, 23.95], [-0.51, 2.67, 23.95], [-1.77, 2.67, 22.01], [-0.45, 0.89, 22.11], [-3.08, 0.89, 22.11], [-4.6, 0.89, 20.48], [-3.33, 2.67, 20.11], [-0.21, 2.67, 20.11]], "relaxed_positions_A": [[-7.05, 0.89, 6.91], [-5.29, 2.68, 6.93], [-5.29, 0.89, 8.94], [-7.05, 2.67, 9.43], [-3.52, 0.89, 11.05], [-5.28, 2.67, 11.66], [-5.28, 0.89, 13.64], [-7.04, 2.67, 13.64], [-7.04, 0.89, 15.63], [-5.3, 2.67, 16.26], [-5.32, 0.89, 17.84], [-3.51, 2.67, 18.21], [-3.53, 0.89, 6.91], [-1.76, 2.68, 6.93], [-1.76, 0.89, 8.94], [-3.53, 2.67, 9.43], [-0.0, 0.89, 11.05], [-1.76, 2.67, 11.66], [-1.76, 0.89, 13.63], [-3.52, 2.67, 13.65], [-3.53, 0.89, 15.6], [-1.76, 2.67, 16.29], [-1.76, 0.89, 18.02], [-0.01, 2.67, 18.21], [-0.0, 0.89, 6.91], [-8.81, 2.68, 6.93], [-8.81, 0.89, 8.94], [-0.0, 2.67, 9.43], [-7.05, 0.89, 11.05], [-8.81, 2.67, 11.66], [-8.8, 0.89, 13.64], [-10.57, 2.67, 13.65], [-10.56, 0.89, 15.6], [-8.79, 2.67, 16.26], [-8.77, 0.89, 17.84], [-7.04, 2.67, 18.66], [-9.68, 0.88, 31.21], [-8.41, 2.66, 31.54], [-5.67, 2.67, 31.54], [-7.04, 2.67, 29.61], [-5.73, 0.88, 29.56], [-8.36, 0.89, 29.55], [-9.69, 0.89, 27.71], [-8.33, 2.67, 27.73], [-5.76, 2.67, 27.73], [-7.05, 2.67, 25.9], [-5.71, 0.89, 25.9], [-8.38, 0.89, 25.9], [-9.72, 0.89, 24.07], [-8.38, 2.67, 24.13], [-5.71, 2.67, 24.13], [-7.05, 2.67, 22.36], [-5.79, 0.89, 22.37], [-8.3, 0.89, 22.37], [-9.47, 0.89, 20.55], [-8.13, 2.67, 20.39], [-5.97, 2.67, 20.39], [-4.4, 0.88, 31.21], [-3.13, 2.66, 31.54], [-0.39, 2.67, 31.54], [-1.76, 2.67, 29.61], [-0.45, 0.88, 29.56], [-3.08, 0.89, 29.55], [-4.4, 0.89, 27.71], [-3.05, 2.67, 27.73], [-0.48, 2.67, 27.73], [-1.76, 2.67, 25.9], [-0.43, 0.89, 25.9], [-3.1, 0.89, 25.9], [-4.37, 0.89, 24.07], [-3.01, 2.67, 24.01], [-0.51, 2.67, 24.01], [-1.76, 2.67, 22.14], [-0.45, 0.89, 22.14], [-3.07, 0.89, 22.14], [-4.62, 0.89, 20.55], [-3.33, 2.67, 20.18], [-0.19, 2.67, 20.18]], "largest_force_eV_per_A": 0.054}, "run_times": ["structure search with the learned potential PET-MAD and D3 (78 atoms): 134 s on 16 vCPUs (AMD EPYC).", "r²SCAN+rVV10 relaxation of a slab in our DFT code, 7 runs (36 to 78 atoms): 29 to 190 s each on 16 vCPUs (AMD EPYC, Intel Xeon).", "r²SCAN+rVV10 single point of a slab in our DFT code, 7 runs (36 to 78 atoms): 21 to 114 s each on 16 vCPUs (AMD EPYC, Intel Xeon)."]}